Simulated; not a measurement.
{"formula": "BaSi7N10", "space_group": "Pc", "property": "elastic stiffness", "method": {"name": "r²SCAN, from the stresses under strains of about 1% with the atoms relaxed, at 0 K", "program": "dft", "known_error": "In our tests of r²SCAN on semiconductors and insulators without moments, the bulk modulus was typically 6% from the measured one (167 crystals), and the shear modulus 4%, mostly too high (57)."}, "notes": ["The constants are the independent ones, in Voigt's notation, with x along a and y in the plane of a and b.", "The first three moduli are a polycrystal's, as Hill's means of Reuss's and Voigt's bounds, and they give the sound speeds and the Debye temperature. The hydrostatic bulk modulus is a single crystal's, in the limit of zero pressure. The minimum conductivity is Cahill's estimate of what vibrations alone would carry in the same solid fully disordered, at high temperature, and isn't the crystal's.", "An elastically stable crystal can still have unstable vibrations.", "The remaining notes are on the crystal's structure and ground state.", "The gap in r²SCAN is typically 20 to 30% too narrow, by our tests."], "values": {"bulk_modulus_GPa": 177, "shear_modulus_GPa": 112, "young_modulus_GPa": 278, "poisson_ratio": 0.24, "elastically_stable": true, "elastic_constants_GPa": {"C11": 320, "C12": 136, "C13": 87.3, "C22": 323, "C23": 75.9, "C33": 357, "C44": 100, "C55": 118, "C66": 118, "C15": -15.1, "C25": -17.6, "C35": -10.0, "C46": -15.6}, "density_g_per_cm3": 3.69, "hydrostatic_bulk_modulus_GPa": 176, "bulk_modulus_bounds_GPa": [176, 178], "shear_modulus_bounds_GPa": [110, 114], "universal_anisotropy_index": 0.17, "bulk_over_shear_modulus": 1.58, "young_moduli_along_x_y_z_GPa": [253, 259, 327], "linear_compressibilities_along_x_y_z_per_TPa": [1.81, 1.91, 1.98], "longitudinal_sound_speed_km_per_s": 9.4, "transverse_sound_speed_km_per_s": 5.51, "mean_sound_speed_km_per_s": 6.11, "debye_temperature_K": 798, "minimum_lattice_thermal_conductivity_W_per_m_K": 2.2}, "structure": {"cell": {"a": 6.873, "b": 6.718, "c": 9.626, "beta": 106.22}, "sites": [["Ba", "2a", 0.0003, 0.0947, 0.0009], ["Si", "2a", 0.1103, 0.3759, 0.3648], ["Si", "2a", 0.2932, 0.3655, 0.6798], ["Si", "2a", 0.4202, 0.0269, 0.3442], ["Si", "2a", 0.476, 0.3713, 0.9851], ["Si", "2a", 0.603, 0.0276, 0.6563], ["Si", "2a", 0.6635, 0.3814, 0.2888], ["Si", "2a", 0.8508, 0.3939, 0.5996], ["N", "2a", 0.0718, 0.3885, 0.5407], ["N", "2a", 0.2154, 0.159, 0.3417], ["N", "2a", 0.2559, 0.4156, 0.8487], ["N", "2a", 0.3913, 0.1324, 0.6963], ["N", "2a", 0.4616, 0.4629, 0.1487], ["N", "2a", 0.5137, 0.1171, 0.0003], ["N", "2a", 0.6379, 0.1307, 0.307], ["N", "2a", 0.6744, 0.4996, 0.9486], ["N", "2a", 0.8009, 0.1678, 0.6546], ["N", "2a", 0.881, 0.4223, 0.2352]], "relaxed_in": "r²SCAN", "starting_structure": "a calculated one from the Materials Project"}, "ground_state": {"method": "r²SCAN", "program": "dft", "energy_above_hull_meV_per_atom": 0, "magnetic_order": "none"}, "run_times": {"this_property": ["r²SCAN relaxation in a fixed cell for the elastic constants, 9 runs (36 atoms, 48 k-points): from 19 s (2 steps) to 53 s (5 steps) on 16 vCPUs (AMD EPYC), summing to 5.6 min."]}}